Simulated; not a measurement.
{"step": "Cu(hfac)(cod)* → Cu(CF3C(O)CC(CF3)O)(cod)* + H*", "covered_by": "H*, 25 in the cell, or 13.7 a nm²", "abbreviations": {"cod": "1,5-cyclooctadiene, C8H12", "hfac": "hexafluoroacetylacetonate, C5HO2F6"}, "face": "θ-CuAl₂(001)", "about": "Part of a network of reactions for the thermal atomic layer deposition of CuAl2 on itself. The slab was cut from the crystal at rev-vdW-DF2's lattice (a = 6.044, c = 4.870 Å), and is 7.1 Å thick, with its lowest 55% of atoms held and Al outermost. In rev-vdW-DF2 it had the lowest surface energy of 29 endings of 9 low-index faces that aren't polar, each in its smallest cell, at chemical potentials midway between those of the film's equilibria with its two neighbouring solids. In rev-vdW-DF2's tests of this slab with Cl, CO and an adatom, a finer k-mesh than the energies' moved an energy of adsorption by up to 0.07 eV (5.8%), a wider cell (where the site was the same) by 0.02 eV (1.8%), and more held layers by 0.10 eV (8.0%), where the percentages are of those energies' mean size. The film is taken to be this form of the crystal, though it may grow in another, or be amorphous.", "method": "Plane-wave PAW DFT in our DFT code. rev-vdW-DF2 made the structures and vibrations, from starts that learned potentials proposed, and r²SCAN+rVV10, optB88-vdW and RPBE are single points on those structures. optB88-vdW is close kin to rev-vdW-DF2, so their agreement shows little. RPBE has no dispersion, so it binds large fragments too weakly, to the slab and to each other. A star marks what is adsorbed. Energies are electronic, with no zero-point energy unless they say so. PET-MAD ran with D3 dispersion. The slab is Al80Cu30, with its lowest 60 atoms held, in a cell of 1.83 nm² by 27.5 Å, with a dipole correction. Its k-mesh is 2×2 shifted for structures and 3×3 for energies, which are extrapolated from a Gaussian smearing of 0.2 eV. Each energy had a search for lower electronic states. rev-vdW-DF2's also tested for a magnet, and the other methods have spin only where it found one. In a bond or a structure the slab's atoms are marked (s) and the layer's (l), and z is from the slab's highest atom under the layer alone. Atoms count as bonded within 1.22 times the sum of their covalent radii plus 0.1 Å, and hollows of different stacking aren't told apart. Wavenumbers are with the slab held still, so by the reduced mass the stretch of a bond to one of its atoms is too low, by up to about half where that atom is much the lighter. The layer is held still too, so the stretch of a heavy atom's bond to one of its light atoms can be several times too low. The layer's copies are spectators, and whatever the equation names is added to them. Every structure has that same count, which stay whole on the slab but are arranged anew, and its energy is taken against the layer alone, as its own search arranged it, which needn't be the lowest way. What is added can squeeze the spectators into the rest of a small cell, which can cost more than on a wide face at this coverage. Only a metal atom that is added, bare or in a complex, may bond to spectators, and not if one of its ligands is their like. Any other bond to one counts as another species, and so as another step. Whether such a layer would form, or last at a process's temperature, isn't tested here. Each reactant and product is at its lowest found, in a cell of its own with the whole layer. But Cu(hfac)(cod)* was sought by landing the free molecule, so a lower form may lie behind a barrier. A path may pass through such a form, and the values still count from the given one.", "the_layer_alone_in_rev-vdW-DF2": {"copies_by_their_bonds": {"H to 2 Al": 12, "H to 1 Al": 11, "H to 1 Al and 1 Cu": 2}, "copies_under_a_slab_atom": 1, "it_rebuilds_the_face": "It moves atoms of the slab by up to about 1.4 Å."}, "search": "The learned potential PET-MAD began 18 scans and 40 guesses with the bonds half made, tried tops in 112 further arrangements of the spectators, and refined the lowest. A further search put DFT's top on the clean face among the spectators. DFT tried only the lowest few paths, and a lower one may exist. Moves between sites, of the spectators too, are taken to be faster than the step.", "known_errors": ["Against 15 barriers of small molecules on Ru, Rh, Ir and NiAl, derived from measurements (three are those of functionals that match molecular beams, one of them RPBE), the mean absolute error was 0.41 eV (46% of the mean size) in rev-vdW-DF2, 0.50 (55%) in r²SCAN+rVV10, 0.35 (39%) in optB88-vdW and 0.16 (18%) in RPBE. On average rev-vdW-DF2 put the 7 from the gas 0.56 eV (77%) too low, the 5 splittings on the surface 0.29 eV (31%) too low and the 3 recombinations 0.28 eV (22%) too high. In rev-vdW-DF2, 29 differences between them of over 0.2 eV (0.87 on average) were 58% off, and 86% had the right sign. So rev-vdW-DF2 missed our pass mark (0.2 eV and 25%, with differences under 50% off and 85% right in sign). RPBE met it. Trends between faces are barely tested. No measured case had a halogen, a precursor or a large ligand, or was on Mo or a silicide.", "In all 26 whole reactions that were checked against tabulated enthalpies (of metal halides, carbonyls and RuO₄), all four methods put the way from the gaseous precursor to the film too far uphill, by a mean 1.6 to 1.9 eV a molecule (47% to 57% of the mean size). Their spread doesn't show this error, and how it's shared among the steps is unknown.", "That check is of clean faces. Among spectators only two values were checked, water's binding among O on Ru and CO's barrier to burning among O on Rh (with 0.44 of a layer, against the measured 0.5), and the mean absolute error was 0.18 eV (20% of the mean size) in rev-vdW-DF2, 0.33 (37%) in r²SCAN+rVV10, 0.18 (21%) in optB88-vdW and 0.27 (30%) in RPBE. These are too few for a pass.", "A lower arrangement may exist. A fragment that is no step's reactant has seldom had such a start.", "It found one for 1 of the 2 that had none.", "In 14 random cases with no spin in the narrower cells, VASP's r²SCAN+rVV10 gave the saddles' heights over their two ends within 0.008 eV of this program's on average (1.0% of their mean size), and 0.04 eV at worst."], "outcome": "The top is a saddle that was converged on DFT's forces, with a negative curvature along its mode. DFT relaxations from its two sides gave the structures before and after it. Those could stop at 0.05 eV/Å, so either may be a shelf and no true minimum.", "top_above_the_reactants_eV": {"covered": {"rev-vdW-DF2": 2.99, "r²SCAN+rVV10": 3.53, "optB88-vdW": 2.98, "RPBE": 3.7, "range": "0.72 eV, 22% of their mean size (0.55 eV without RPBE)"}, "clean": {"r²SCAN+rVV10": 2.09, "optB88-vdW": 2.05, "RPBE": 1.99}}, "top_above_the_free_molecule_eV": {"covered": {"rev-vdW-DF2": -0.09, "r²SCAN+rVV10": 0.04, "optB88-vdW": -0.51, "RPBE": 3.21, "range": "3.72 eV, 386% of their mean size (0.55 eV without RPBE)", "signs": "differ"}, "clean": {"r²SCAN+rVV10": -1.19, "optB88-vdW": -1.39, "RPBE": 1.21}}, "rise_of_the_top_from_the_clean_face_eV": {"r²SCAN+rVV10": 1.22, "optB88-vdW": 0.88, "signs": "agree"}, "rates": {"about": "By transition-state theory, at kT/h over the highest in free energy of the top and the two sides, with no tunnelling, diffusion or count of equivalent paths. Where two fragments meet, a constant is per site, and is to be multiplied by both coverages. The adsorbate's atoms vibrate harmonically on a rigid slab, with imaginary modes and those under 50 cm⁻¹ raised to that, which understates the entropy of what is loosely bound. They leave out the layer's own vibrations and the entropy of its arrangements. The products apart have no energy here, so no rise to them is counted.", "°C": [200, 300, 400], "forward": {"rev-vdW-DF2_zero_point_change_to_the_top_eV": -0.22, "rev-vdW-DF2_prefactor_over_the_top_at_300_°C_per_s": "1.6e+12", "log10_rate_constant_per_s": {"rev-vdW-DF2": [-17.4, -12.2, -8.5], "r²SCAN+rVV10": [-23.1, -16.9, -12.5], "optB88-vdW": [-17.3, -12.1, -8.4], "RPBE": [-24.9, -18.4, -13.8], "range": [7.6, 6.3, 5.4], "range_without_RPBE": [5.8, 4.8, 4.1]}}, "from_the_gas": {"about": "Of an ideal gas that is trapped at every collision, and then either leaves or takes this step, on 15 sites a nm². It assumes a free way to where the path begins, which may be a ready hole in the layer, so the real chance may be orders of magnitude lower.", "collisions_per_site_and_s_at_10_Pa": [4100.0, 3800.0, 3500.0], "log10_chance_per_collision_if_the_way_in_is_free": {"rev-vdW-DF2": [-4.8, -5.2, -5.5], "r²SCAN+rVV10": [-6.2, -6.4, -6.5], "optB88-vdW": [-0.6, -1.6, -2.4], "RPBE": [-40.1, -34.3, -30.2], "range": [39.5, 32.7, 27.8], "range_without_RPBE": [5.6, 4.8, 4.1]}}}, "in_rev-vdW-DF2": {"apart": {"Cu(hfac)(cod)*": "Cu to 1 Al; O to 1 Al (×2); C to 1 Al; Cu to a spectator's H", "H*": "H to 1 Al and 1 Cu"}, "along_the_path": {"before": {"eV_against_the_top_on_the_structures_mesh": -1.62, "parting_C24–H25_Å": 1.1, "bonded": "Cu to 1 Al; O to 2 Al; C to 1 Al (×2); C to 1 Cu; O to 1 Al"}, "top": {"eV_against_the_top_on_the_structures_mesh": 0.0, "parting_C24–H25_Å": 1.89, "bonded": "Cu to 1 Al; O to 2 Al; C to 1 Al (×2); C to 1 Al and 1 Cu; H to 1 Al; O to 1 Al"}, "after": {"eV_against_the_top_on_the_structures_mesh": -0.88, "parting_C24–H25_Å": 3.17, "bonded": "Cu to 1 Al; O to 2 Al; C to 1 Al (×2); C to 1 Al and 1 Cu; H to 1 Al; O to 1 Al"}}, "at_the_top": {"bonds_to_the_slab_Å": {"Cu1–Al(s)": [2.42], "O22–Al(s)": [1.83, 1.84], "C23–Al(s)": [2.03], "C24–Cu(s)": [2.02], "C24–Al(s)": [2.37], "H25–Al(s)": [1.65], "C26–Al(s)": [2.06], "O27–Al(s)": [1.79]}, "own_bonds_Å": {"Cu1–C2": 2.23, "Cu1–C4": 2.22, "C2–C4": 1.37, "C4–C6": 1.5, "C6–C9": 1.54, "Cu1–C12": 2.3, "C9–C12": 1.51, "Cu1–C14": 2.21, "C12–C14": 1.37, "C14–C16": 1.51, "C2–C19": 1.51, "C16–C19": 1.55, "O22–C23": 1.49, "C23–C24": 1.52, "C24–C26": 1.52, "Cu1–O27": 2.16, "C26–O27": 1.46, "C26–C28": 1.52, "C28–F29": 1.35, "C28–F30": 1.36, "C28–F31": 1.37, "C23–C32": 1.52, "C32–F33": 1.36, "C32–F34": 1.35, "C32–F35": 1.37}, "bader_charge_e": "not given, as its basins were doubtful", "work_function_eV": {"the_layer_alone": 5.19, "with_it": 4.44}, "wavenumbers_cm-1": "921i 32 50 57 62 70 74 75 83 87 100 103 116 129 156 167 174 183 190 212 221 230 259 276 276 294 298 317 351 371 401 444 470 472 499 500 508 517 560 590 604 630 647 650 661 675 701 724 735 746 795 806 816 828 844 847 851 872 889 949 954 960 970 981 1000 1016 1026 1046 1059 1074 1098 1107 1150 1165 1176 1179 1186 1217 1227 1239 1292 1300 1333 1339 1367 1378 1417 1420 1437 1466 1551 1561 1627 2902 2915 2960 2966 2970 2985 2994 3005 3013 3029 3039 3078", "to_the_nearest_spectators_Å": ["H17–H(l) 2.08", "H5–H(l) 2.09", "H25–H(l) 2.30"]}}, "notes": ["Cu(hfac)(cod)* is bound differently on the clean face (Cu to 1 Al; O to 1 Al; C to 1 Al; O to 2 Al), so the two faces' values are of unlike states."], "doubts": ["The barrier to getting through the layer from the gas has no estimate here, and may be what limits this step.", "Some of these results are doubtful; see the notes after them."], "notes_on_the_results": {"doubts": ["Cu(hfac)(cod)*, with the layer, moves an atom of the slab by about 1.35 Å, so it doesn't simply lie on the face as that was cut.", "In rev-vdW-DF2 1 of 7 starts of Cu(hfac)(cod)* didn't stay as they were. The lowest of those became Cu(cod)* + hfac*, 0.52 eV above the given state, which may be short-lived.", "On PET-MAD 17 of 112 starts of Cu(hfac)(cod)* broke up, so it may split where it reaches the slab, as most of those starts put it in a ready hole in the layer. Its state is only the lowest that stayed whole.", "In rev-vdW-DF2 4 of 5 starts of Cu(hfac)(cod)* on the clean face didn't stay as they were. The lowest of those became Cu(cod)* + hfac*, 0.62 eV below the given state, which may be short-lived.", "On PET-MAD 19 of 112 starts of Cu(hfac)(cod)* on the clean face broke up, so it may split as it lands. Its state is only the lowest that stayed whole.", "H*, with the layer, moves an atom of the slab by about 1.44 Å, so it doesn't simply lie on the face as that was cut.", "The top, with the layer, moves an atom of the slab by about 1.5 Å, so it doesn't simply lie on the face as that was cut."]}, "run_times": ["a search for a fragment's layers with the learned potential PET-MAD (153 atoms): 3,264 s on 16 vCPUs (AMD EPYC).", "anneals by molecular dynamics, and relaxations with a learned potential, and not DFT (135 atoms): 103 s on one shared H100.", "relaxations with a learned potential, and not DFT (135 atoms): 2 s on one shared H100.", "rev-vdW-DF2 relaxation of a slab in our DFT code, 5 runs (135 atoms): 84 to 272 s each on 16 vCPUs (AMD EPYC, Intel Xeon).", "rev-vdW-DF2 single point on a slab in our DFT code, with a search for lower electronic states, 4 runs (135 to 170 atoms): 34 to 434 s each on 16 vCPUs (AMD EPYC, Intel Xeon).", "a search for a fragment's poses with the learned potential PET-MAD (145 atoms): 3,083 s on 16 vCPUs (AMD EPYC).", "a search for a step's saddles with the learned potential PET-MAD, 3 runs (145 to 170 atoms): 2,091 to 5,503 s each on 16 vCPUs (AMD EPYC, Intel Xeon).", "a search for a fragment's poses among spectators with the learned potential PET-MAD (170 atoms): 3,930 s on 16 vCPUs (AMD EPYC).", "rev-vdW-DF2 search for a saddle and its ends in our DFT code, with the learned potential PET-MAD choosing the steps (170 atoms): 1,194 s on 16 vCPUs (Intel Xeon).", "r²SCAN+rVV10 single point on a slab in our DFT code, with a search for lower electronic states, 2 runs (135 to 170 atoms): 271 to 423 s each on 16 vCPUs (Intel Xeon).", "optB88-vdW single point on a slab in our DFT code, with a search for lower electronic states, 2 runs (135 to 170 atoms): 163 to 224 s each on 16 vCPUs (Intel Xeon).", "RPBE single point on a slab in our DFT code, with a search for lower electronic states, 2 runs (135 to 170 atoms): 71 to 78 s each on 16 vCPUs (AMD EPYC).", "rev-vdW-DF2 force constants of an adsorbate by finite differences in our DFT code, 6 runs (170 atoms): 707 to 2,957 s each on 16 vCPUs (AMD EPYC, Intel Xeon)."]}